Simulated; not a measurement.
{"formula": "Ag2S", "space_group": "P4/nmm", "property": "relaxed structure and formation energy", "method": {"name": "r²SCAN+rVV10", "program": "dft", "known_error": "On layered crystals in our tests, it missed measured formation enthalpies by 0.08 eV per atom and volumes by 1.9% on average. Its competing phases and elements may have used any of our builds. Put on one zero, their energies agreed within 0.13 meV per atom in nine of ten, but about one magnetic run in fifty ended in another state."}, "notes": ["The hull is built from a list of measured and predicted phases of these elements, in the same method. Most of those were relaxed by a learned potential and then loosely by DFT, which in a few left the potential's cell as it was.", "In our tests the cohesive energies of 22 transition metals missed by 0.4 eV per atom on average, and a compound carries its elements' errors in proportion.", "The formation energy is relative to fcc Ag and orthorhombic S₈.", "r²SCAN+rVV10 puts Cu's and Ag's filled d levels too high, so such a compound's gap is typically 0.6 to 1.1 eV too narrow, and can close."], "caution": "Some of these results are doubtful; see the notes after them.", "structure": {"origin_choice": 2, "cell": {"a": 5.768, "c": 3.883}, "sites": [["Ag", "4d", 0, 0, 0], ["S", "2c", 0.25, 0.25, 0.3456]], "relaxed_in": "r²SCAN+rVV10", "before_relaxation": {"source": "a calculated one from the Alexandria database", "space_group": "P2_1/m", "cell": {"a": 4.143, "b": 5.892, "c": 5.895, "beta": 92.76}, "sites": [["Ag", "2a", 0, 0, 0], ["Ag", "2c", 0, 0, 0.5], ["S", "2e", 0.3106, 0.25, 0.2594]]}}, "values": {"formation_energy_eV_per_atom": -0.073, "energy_above_hull_meV_per_atom": 34, "cohesive_energy_eV_per_atom": 3.21, "band_gap_eV": 0.35, "gap_is_direct": false, "least_direct_gap_eV": 1.55, "density_g_per_cm3": 6.37, "volume_Å3_per_atom": 21.53, "magnetic_order": "none", "dimensions_of_bonding": 2, "is_polar": false, "nearest_neighbours_Å": {"Ag–S": 2.44}, "neighbours": {"Ag": "4 S (2 at 2.44 and 2 at 3.26 Å, the nearest two 180° apart) and 4 Ag at 2.88 Å", "S": "8 Ag (4 at 2.44 and 4 at 3.26 Å)"}, "lowest_mixture_of_other_formulas": [{"formula": "Ag7S4", "space_group": "Pnma", "share_of_atoms": 0.917, "formation_energy_eV_per_atom": -0.067, "structure_is_by_analogy": true}, {"formula": "Ag", "share_of_atoms": 0.083}], "energy_above_that_mixture_meV_per_atom": -11}, "measured": ["Measured on Ag2S (P21/c): band gap 1.0 eV (diffuse reflectance spectroscopy).", "Measured on Ag2S (monoclinic, P21/c): band gap 1.0 eV.", "Measured on Ag2S (P21/c): band gap 1.06 eV.", "Measured on Ag2S (P21/c): band gap 1.1 eV (approximate).", "Measured on Ag2S (α, monoclinic): band gap 1.0 eV (298 K, approximate).", "Measured on Ag2S (α, P21/c): band gap 0.9 eV (bulk, approximate value).", "Measured on Ag2S (P21/c): cohesive energy 3.03 eV per atom (heats of formation).", "Measured on Ag2S (α, monoclinic, P21/c): density 7.3 g/cm³.", "Measured on Ag2S (P21/c): density 7317 kg/m³ (298 K).", "Measured on Ag2S (acanthite, P21/c): density 7.3 g/cm³ (specific gravity).", "Measured on Ag2S (α): formation enthalpy -31.8 kJ/mol (298 K).", "Measured on Ag2S (α): formation enthalpy -32.6 kJ/mol (298.15 K).", "Measured on Ag2S (alpha orthorhombic, P21/c): formation enthalpy -32.59 kJ/mol.", "Measured on Ag2S (P21/c): volume 17.97 Å³/atom (diffraction).", "Measured on Ag2S (P21/c): volume 18.93 Å³/atom (diffraction).", "Measured on Ag2S (P21/c): volume 18.95 Å³/atom (diffraction)."], "notes_on_the_results": {"notes": ["DFT reaches this structure both by itself and after a learned potential has taken the relaxation's first steps. No distortion of lower symmetry was looked for, except any that an order of spins or orbitals brings, so the crystal may be unstable against one.", "With a gap as narrow as this crystal's, r²SCAN+rVV10 can put the wrong valley lowest, as it does in Ge.", "The crystal's relaxation began in space group P2_1/m with 6 atoms in the primitive cell, and ended within 0.03 Å of the higher symmetry of space group P4/nmm.", "Through its 4 S, Ag shares edges with 8 Ag, and corners with 12 Ag (Ag–S–Ag 115 to 162°).", "The strongest bonds, judged by their lengths, form layers, and the shortest contact between those is Ag–S at 3.26 Å. The longer bonds between the layers would make it count as three-dimensional if all were about 0.1 Å shorter, so calling it layered says little about how firmly the layers hold.", "The crystal lies 34 meV per atom above another structure of this formula, one from the Materials Project in space group Cmcm. That structure has a formation energy of −0.107 eV per atom and 19.3 Å³ per atom, and is listed with 12 atoms in its primitive cell. On its own mesh of k-points, that structure's gap is 1.0 eV in r²SCAN+rVV10. The Materials Project or the COD lists a sample in that space group.", "No moments survive from a start with parallel spins.", "The band gap is indirect, from Z to Γ. The least direct gap lies at a point near k = (0, 0, 0.04). Here k is in the reciprocal axes of the conventional cell."]}, "run_times": {"relaxation_and_ground_state": ["The learned potential PET-MAD, first guess at the structure, which DFT may not use (6 atoms): 9 s on 4 vCPUs (AMD EPYC).", "r²SCAN+rVV10 single point, 6 runs (6 atoms): from 8 s (72 k-points, spin-polarised) to 13 s (320 k-points) on 4 vCPUs (Intel Xeon), summing to 56 s.", "r²SCAN+rVV10 relaxation, 3 runs (6 atoms): from 4 s (144 k-points, 2 steps) to 7 s (300 k-points, 4 steps) on 16 vCPUs (AMD EPYC), summing to 18 s.", "r²SCAN+rVV10 relaxation, 2 runs (6 atoms, 6 steps): 7 s (48 k-points) and 17 s (72 k-points) on 4 vCPUs (Intel Xeon).", "r²SCAN+rVV10 single point with band energies (6 atoms, 160 k-points, bands at 272 k-points): 7 s on 16 vCPUs (AMD EPYC).", "r²SCAN+rVV10 single point with band energies, 2 runs (6 atoms, 160 k-points, bands at 10 k-points): 11 to 12 s each on 4 vCPUs (Intel Xeon).", "Together these used 14 vCPU-minutes."]}}